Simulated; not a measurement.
{"formula": "NdPO4", "space_group": "P2_1/c", "property": "the elastic constants, and the bulk, shear and Young's moduli", "method": {"name": "small strains, starting from the crystal as relaxed in r²SCAN+D4", "program": "our DFT code", "run_in": "r²SCAN+D4", "as_run": ["Our DFT code strained the relaxed crystal, in r²SCAN+D4."], "in_general": "The cell is strained slightly along each independent direction, its atoms are relaxed, and the elastic constants are read from the stresses, in the ground state's own method and magnetic order. The moduli are Hill's means for a dense polycrystal at 0 K. They say how a perfect crystal gives at first, and nothing of when it yields or breaks. Our DFT code, VASP or ABINIT gives the forces and stresses, and our own scripts fit the constants to them. Outside our DFT code they also relax the atoms, and they correct VASP's stress for its cutoff.", "caveats": ["Our PAW files hold the 4f electrons of Nd in the core, as those of a trivalent ion, so its 4f moments and levels are left out unless a method treats that shell by name."]}, "notes": ["Our DFT code strained the relaxed crystal, in r²SCAN+D4."], "structure": {"cell": {"a": 6.397, "b": 6.963, "c": 8.134, "beta": 126.3}, "sites": [["Nd", "4e", 0.1814, 0.1577, 0.2815], ["P", "4e", 0.3104, 0.6626, 0.1971], ["O", "4e", 0.1179, 0.6669, 0.6186], ["O", "4e", 0.1925, 0.505, 0.2512], ["O", "4e", 0.3353, 0.6052, 0.0267], ["O", "4e", 0.4116, 0.2126, 0.1243]], "relaxed_in": "r²SCAN+D4", "starting_structure": "a measured one from the Crystallography Open Database"}, "values": {"bulk_modulus_in_GPa": 130, "shear_modulus_in_GPa": 64, "Young's_modulus_in_GPa": 165}, "notes_on_the_results": {"notes": ["Elastic constants in GPa (atoms relaxed under strains of about 1%, x along a and y in the plane of a and b): C₁₁ = 279, C₁₂ = 73.7, C₁₃ = 76.9, C₂₂ = 244, C₂₃ = 77.7, C₃₃ = 212, C₄₄ = 58.7, C₅₅ = 53.0, C₆₆ = 55.5, C₁₅ = −0.4, C₂₅ = −19.6, C₃₅ = −16.5, C₄₆ = −15.3.", "A polycrystal, by Hill's mean: bulk modulus 130 GPa, shear modulus 64.1 GPa, Young's modulus 165 GPa, Poisson's ratio 0.29.", "A scan of these strained cells with the program dftd4 found no sharp step in D4."]}, "run_times": {"this_calculation": ["Our DFT code, r²SCAN+D4 relaxation in a fixed cell for the elastic constants, 9 runs (24 atoms, 72 k-points): from 15 s (2 steps) to 52 s (6 steps) on 16 vCPUs (AMD EPYC), summing to 5.2 min.", "dftd4, D4 dispersion coefficients under strain (24 atoms): 1 s on 4 vCPUs (Intel Xeon).", "Together these used 83 vCPU-minutes."]}}